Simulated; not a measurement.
{"film": "amorphous Ga–Sn–Zn oxide (Ga:Sn:Zn = 1:2:4)", "defect": "one H in an oxygen vacancy", "series": "Single H atoms in oxygen vacancies in amorphous Ga–Sn–Zn oxide (Ga:Sn:Zn = 1:2:4), from site to site", "method": "Plane-wave PAW DFT in our DFT code, at the one k-point (¼, ¼, ¼) and at the film's own fixed lattice. r²SCAN found the structures, with the middle of a smooth cutoff at 330 eV in the searches and then at 540 eV. HSE06, DD-PBE0 and HISS are single points at those structures, at 510 eV. DD-PBE0 has 1/ε∞ = 0.275 of exact exchange, by the film's calculated ε∞, and HISS is a double range-separated hybrid. An even number of electrons was relaxed without spin, and then tested for a lower magnetic state in r²SCAN, but in the hybrids only at saddles with a narrow gap. \"HSE06, relaxed\" is no single point, but has each structure converged again in HSE06. At each charge DFT relaxed starting structures about the site, and for a full shell that stayed there a learned potential proposed more. The lowest form at the site was taken, which needn't be the lowest in the cell. Where hops were searched, it then settled, step by step, into any lower minimum that it reaches with its electrons kept, either over less than 0.2 eV or, if that minimum is no hop away, by a way no higher than its lowest hop. Values are for the settled form unless they say otherwise. Only forms with the H on metal were searched, and a hydroxyl beside trapped electrons may lie lower, as one did by 1.1 eV in r²SCAN in a cell of amorphous SnO₂. Further electrons count as the defect's if a metal within 4.2 Å of the H has a good share of them, so their trap may be a new bond beside it. Some starts at −1 moved metals, an O or the H by 1 to 3 Å to make room for one, and how fast such a form arises is unknown. The learned potential followed up only the first round of those starts, and only where that gave a new or lower form. A formation energy has the Fermi level at the conduction edge, counts O from ½O₂ and H from ½H₂ at rest, and has Kumagai and Oba's correction for a charge's images. A level (q/q′) is the Fermi level at which those charges tie. Levels are counted from the same method's conduction edge in the perfect cell, with its atoms at rest, so a negative one is in the gap and a positive one in the band. That edge is at Γ, from a 2×2×2 mesh. Electrons that spread over more than a quarter of the atoms are the band's, and give no value. Atoms' shares and charges, lengths and harmonic wavenumbers are r²SCAN's. A free energy adds the ideal gas and three modes for each atom that comes or goes, and no other change in the film's vibrations or edges. To see whether the glass itself had relaxed, each full shell's form was undone, with any missing O put back in the best of up to 25 holes. A form one hop away wasn't, and may include such a gain. It's the end of one of the lowest few hops, and others may end lower. A metal counts as bonded to O and to H within 2.35 and 2.2 Å for Ga, 2.6 and 2.35 Å for Sn and 2.5 and 2.25 Å for Zn. A bond to O is broken or made if it passes that by 0.15 Å on both sides. Coordinates are in Å from the O, the vacant site, the H or the middle of two H.", "film's_making": "The film is modelled by 6 cubic and periodic cells of 165 atoms, with no surface and no hydrogen of their own. They're fully oxidised (Ga at +3, Sn at +4, Zn at +2), so no cation dopes them, and they have no carriers. A learned potential cooled each from a melt, at 30 K/ps from 1,900 to 700 K, at no pressure. Its cations began mixed at random, and cells so small can't show whether they would separate. r²SCAN relaxed the cells to zero pressure, though a cube keeps a shear stress, mostly of 1 to 2 GPa, and aged them: it put a vacancy (neutral, and +2) or a proton at each O, or a hydride beside each metal atom, relaxed, undid that and relaxed again, and kept forms that were over 0.04 eV lower with no O–O or metal–metal bond. A wider search can still find lower ones. A sputtered or ALD film isn't made so, and its structure may differ.", "known_errors": "A random sample of defects was repeated, across some tens of amorphous oxides of In or Sn with various other cations. At the same structures, 34 r²SCAN levels differed in VASP by 0.03 eV, and 70 formation energies by 0.05 (root mean squares; 2 and 4% of the gap). From each method's conduction edge, 136 levels lay on average 0.53 eV higher in r²SCAN than in the RPA with G₀W₀'s edge, and 0.38 higher in HSE06 (20 and 14% of G₀W₀'s gap). DD-PBE0's and HISS's differed from the RPA's by 2 and 4% of it (root mean squares), though their gaps are 19 and 23% wider. None of those was a one-electron level, or that of a hydroxyl's own search. The following tests are of the same methods in amorphous In–Ga–Zn oxides, and not in this film. At 34 sites r²SCAN's search was repeated with twice the effort and another seed. Of their 60 forms, 49 kept their energy within 0.05 eV. Seven came out lower, by up to 0.4 eV (about 30% of r²SCAN's gap), and four higher, by up to 0.75. Forms in five compositions were relaxed again in cells eight times as large, in r²SCAN at the lower cutoff and with no new search. Some bare vacancies then gave their electrons to the band, and fell by 0.4 to 1.5 eV (30% of r²SCAN's gap or more), so the small cell can hold forms that a film wouldn't. They were all three neutral ones whose filled level lay within 0.3 eV of the conduction edge, three of 13 from there to 0.7, and seven of nine at +1 within 0.6, but none of 13 deeper forms. With electrons kept at the defect, 39 levels moved by 0.05 eV (root mean square; 4% of that gap), and 81 formation energies by 0.06, but 20 others, in which more than five atoms move over 0.5 Å, by 0.18 (15%). Those tests were made before starts that rearrange the film were added at −1. With about twice the starts, that form's energy then stayed within 0.05 eV at 11 of 16 sites, fell at two, by up to 0.7 eV (about half of r²SCAN's gap), and rose at three, by up to 0.5. In cells eight times as large, 20 forms with two electrons trapped beside one H were relaxed again too. Five of the nine whose filled level lay over r²SCAN's conduction edge or within 0.3 eV of it gave them to the band, but none of 11 deeper ones. With their electrons kept, their levels moved by 0.05 eV (root mean square; 3% of r²SCAN's gap).", "lab_check": "Nothing that this method gives for defects in this film has been checked against measurements. Against six measured amorphous oxides with Sn or Mg, HSE06's gaps were on average 31% too narrow, and HISS's and DD-PBE0's 12 and 15% off (root mean squares). What follows is of the same method in oxides of In, Ga and Zn alone. We found no measured thermodynamic level or formation energy of this defect in an amorphous film, so those and their trends with composition are unchecked. In crystalline ZnO, r²SCAN makes H on an O site a shallow donor, as is observed. Five of hydrogen's harmonic wavenumbers in crystalline ZnO and In₂O₃ were 5.3% from measured ones in r²SCAN (root mean square, with the stretches' anharmonicity taken out), which just misses our bar of 5%. This defect's two were 8% low and 5% high. HSE06's gap of amorphous InGaZnO₄ is 21% under measured ones, and DD-PBE0's and HISS's are 8 to 9% over.", "cell": {"atoms": "Ga10 Sn20 Zn40 O95", "side_Å": 12.68, "film's_density_g/cm³": 5.86}, "site": "cell 6, site 151 (GaSnZn), an O that was chosen at random, apart from its cell's others", "that_O_in_the_perfect_film": {"its_metals_(and_how_many_O_each_has)": "Ga at 1.83 Å (5 O), Zn at 1.92 Å (4 O), Sn at 2.09 Å (5 O)", "Bader_charge_e": -1.28, "electron's_potential_energy_over_the_mean_at_O_eV": -0.15, "atoms_within_3.5_Å_xyz": "O 0.00 0.00 0.00; Ga -0.81 0.51 1.56; Zn 0.19 -1.78 -0.69; Sn -0.97 1.19 -1.42; O -2.38 -0.21 -1.12; O -1.18 2.38 0.31; O 1.91 -1.44 -1.67; O 0.68 1.63 -2.43; Zn 2.13 0.45 -2.09; O -0.97 -1.04 2.69; O 2.03 2.38 0.16; O -2.76 0.62 1.62; O -0.17 -3.17 0.83; O -0.11 1.49 2.96; Zn -3.25 -0.89 0.42; Zn 1.27 2.48 2.00"}, "cell's_gap_eV": {"r²SCAN": 1.36, "HSE06": 2.51, "DD-PBE0": 3.46, "HISS": 3.43, "HSE06, relaxed": 2.58}, "calculated_static_permittivity_in_the_correction": 13.1, "charges": [{"charge": "+1", "starting_structures": "26", "hydrogen_is": "H on metal", "hydrogen": [{"nearest_O_Å": 2.38, "its_metals": "Sn at 1.83 Å (4 O), Zn at 1.92 Å (4 O)", "Bader_charge_e": -0.42}], "from_the_chosen_site_Å": 0.51, "film's_change": {"furthest_move": "Zn by 2.47 Å", "move_over_0.5_Å": "5 Zn, 1 Ga, 16 O and 1 Sn", "bonds_broken": "2 Ga–O, 2 Sn–O and 9 Zn–O", "bonds_made": "2 Ga–O, 2 Sn–O and 13 Zn–O"}, "atoms_within_3.5_Å_xyz": "H 0.00 0.00 0.00; Sn -1.16 1.05 -0.94; Zn -0.42 -1.82 -0.41; Zn 1.83 0.40 -1.40; O -2.17 -0.73 -0.65; O 1.52 -1.54 -1.09; O 1.73 1.72 0.25; O 0.25 1.28 -2.37; O -1.32 2.32 0.58; Zn 0.87 2.07 2.13; O -1.30 -1.39 2.57; Zn -3.19 -0.98 0.99", "H's_wavenumbers_cm⁻¹": [1476, 970, 730], "formation_energy_eV": {"r²SCAN": 2.53, "HSE06": 2.44, "DD-PBE0": 2.84, "HISS": 2.92, "HSE06, relaxed": 2.5}, "of_which_the_images'_correction_in_r²SCAN_eV": 0.08, "to_add_for_a_free_energy_eV": {"note": "Those two gases can't be in equilibrium together. In H₂, water sets a far lower potential for O, which wasn't calculated."}}, {"charge": "0", "starting_structures": "10, of which 9 gave electrons to the conduction band", "hydrogen_is": "H on metal", "hydrogen": [{"nearest_O_Å": 2.784, "its_metals": "Ga at 1.55 Å (3 O)", "Bader_charge_e": -0.38}], "trapped_electrons": {"of_the_highest_filled_level": "Sn with 4 O has 25% (and gains 0.55 e)"}, "from_the_chosen_site_Å": 0.96, "film's_change": {"furthest_move": "Zn by 0.94 Å", "move_over_0.5_Å": "3 Zn, 4 O and 1 Ga", "bonds_broken": "4 Zn–O", "bonds_made": "1 Ga–O and 5 Zn–O"}, "trapped_electrons'_Kohn–Sham_level_eV": {"r²SCAN": 0.04, "HSE06": -0.48, "DD-PBE0": -1.3, "HISS": -0.97, "HSE06, relaxed": -0.63}, "formation_energy_eV": {"r²SCAN": 4.21, "HSE06": 4.18, "DD-PBE0": 4.25, "HISS": 4.77, "HSE06, relaxed": 4.19}}, {"charge": "−1", "starting_structures": "70, of which 31 gave electrons to the conduction band, 7 went to another place or bonding and 2 trapped their charge elsewhere in the film", "hydrogen_is": "H on metal", "hydrogen": [{"nearest_O_Å": 2.451, "its_metals": "Ga at 1.65 Å (5 O), Zn at 2.23 Å (4 O)", "Bader_charge_e": -0.47}], "trapped_electrons": {"of_the_highest_filled_level": "Sn with 3 O has 28% (and gains 0.99 e)"}, "from_the_chosen_site_Å": 1.19, "film's_change": {"furthest_move": "O by 1.25 Å", "move_over_0.5_Å": "12 O, 2 Zn, 2 Sn and 1 Ga", "bonds_broken": "1 Ga–O, 4 Sn–O and 3 Zn–O", "bonds_made": "3 Ga–O, 2 Sn–O and 4 Zn–O"}, "atoms_within_3.5_Å_xyz": "H 0.00 0.00 0.00; Ga -1.46 0.68 0.37; Zn -0.44 -1.49 -1.60; O -1.95 -0.19 -1.48; O -0.88 1.79 1.79; O -2.34 -0.88 1.43; Zn 0.63 2.66 1.00; O -1.55 2.46 -0.92; O 1.22 -1.15 -2.60; O 3.09 -0.08 0.23; O -0.79 -3.02 -0.35; O 1.44 2.68 -0.81; Zn 2.52 -1.59 1.56; Sn -1.61 1.39 -2.68; Zn 2.92 -1.14 -1.46", "H's_wavenumbers_cm⁻¹": [1505, 833, 609], "trapped_electrons'_Kohn–Sham_level_eV": {"r²SCAN": -0.07, "HSE06": -0.66, "DD-PBE0": -1.49, "HISS": -1.14, "HSE06, relaxed": -0.87}, "formation_energy_eV": {"r²SCAN": 4.11, "HSE06": 3.81, "DD-PBE0": 3.46, "HISS": 3.88, "HSE06, relaxed": 3.76}, "of_which_the_images'_correction_in_r²SCAN_eV": 0.06, "to_add_for_a_free_energy_eV": {"note": "Those two gases can't be in equilibrium together. In H₂, water sets a far lower potential for O, which wasn't calculated."}}], "level_(+1/−1)_from_the_conduction_edge_eV": {"r²SCAN": 0.79, "HSE06": 0.68, "DD-PBE0": 0.31, "HISS": 0.48, "HSE06, relaxed": 0.63}, "stable_charge_at_the_conduction_edge,_before_any_hop": {"r²SCAN": "+1", "HSE06": "+1", "DD-PBE0": "+1", "HISS": "+1", "HSE06, relaxed": "+1"}, "those_methods_agree_on_it": true, "notes": ["At charge 0, in r²SCAN and HSE06, the highest filled level lies over the conduction edge or within 0.6 eV of it, so in a larger cell the band may take its electrons.", "At charge −1, in r²SCAN, the highest filled level lies over the conduction edge or within 0.3 eV of it, so in a larger cell the band may take its electrons.", "At charge −1, the film doesn't go back once the defect is undone, but in r²SCAN stays 0.06 eV over where it began."], "note_on_the_runs": "A run of rough relaxations has up to four, with the time of all and the steps of the longest.", "run_times": ["rough r²SCAN relaxations of a search, in our DFT code, 53 runs (165 atoms): 55 to 1,649 s each on 4 vCPUs (AMD EPYC, Intel Xeon).", "relaxations with a learned potential, and not DFT, 2 runs (165 atoms): 4 to 5 s each on one shared H100.", "r²SCAN relaxation and single point, in our DFT code, 6 runs (165 atoms): 163 to 458 s each on 8 vCPUs (AMD EPYC, Intel Xeon).", "single points in HSE06, DD-PBE0, HISS, with the search for lower states, in our DFT code, 3 runs (165 atoms): 44 to 138 s each on one H100.", "HSE06 relaxation and single point, in our DFT code, 3 runs (165 atoms): 24 to 65 s each on one H100.", "r²SCAN force constants by finite differences, in our DFT code, 3 runs (165 atoms): 163 to 384 s each on 8 vCPUs (AMD EPYC, Intel Xeon).", "the molecule O₂ in each method, in our DFT code (2 atoms): 256 s on 8 vCPUs (AMD EPYC).", "the molecule H₂ in each method, in our DFT code (2 atoms): 149 s on 8 vCPUs (AMD EPYC).", "single points in HSE06, DD-PBE0, HISS, with the search for lower states, in our DFT code (165 atoms): 606 s on 16 vCPUs (AMD EPYC).", "HSE06 relaxation and single point, in our DFT code (165 atoms): 694 s on 16 vCPUs (AMD EPYC).", "single points in r²SCAN, HSE06, DD-PBE0, HISS, with the search for lower states, in our DFT code (165 atoms): 2,786 s on 32 vCPUs (AMD EPYC).", "single points in HSE06, with the search for lower states, in our DFT code (165 atoms): 42 s on one H100."]}